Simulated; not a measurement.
{"formula": "CaFe3Ge2", "space_group": "P6_3/mmc", "property": "Bader charges", "method": {"name": "r²SCAN, with Bader's analysis of the density", "program": "our DFT code", "known_error": "In our tests on over 100 crystals, our DFT code's and VASP's mean charges of an element differed by 0.01 e in the median, and by about 0.3 e at most, in perchlorates, where our DFT code's match a calculation with all the electrons."}, "notes": ["Sites are numbered by element in the order of the structure's list, and are given only where an element's atoms differ by 0.05 e or more.", "A Bader charge is not an oxidation state: in a salt it's usually smaller, and in an alloy it also counts how the atoms share the space.", "Our own script averages the atoms' charges, and gives any maximum of the density on a bond between two like atoms of a non-metal or metalloid to those atoms.", "Electrons between the atoms, as in an electride, count as an atom's unless the density has a maximum there.", "The remaining notes are on the crystal's structure and ground state.", "r²SCAN puts the magnetic metals Cr, Fe and Co too low in energy beside many of their compounds, so one that has been made can seem unstable, most of all where that element is among its competing phases.", "r²SCAN can give a metal moments that are too large, or that the real one lacks, and can choose the wrong order."], "structure": {"cell": {"a": 4.035, "c": 14.069}, "sites": [["Ca", "2b", 0, 0, 0.25], ["Fe", "2a", 0, 0, 0], ["Fe", "4f", "1/3", "2/3", 0.066], ["Ge", "4f", "1/3", "2/3", 0.6092]], "relaxed_in": "r²SCAN", "starting_structure": "a calculated one from the Alexandria database"}, "values": {"mean_charges_e": {"Ca": 1.38, "Fe": 0.07, "Ge": -0.8}, "charges_of_unlike_sites_e": {"Fe1": 0.28, "Fe2": -0.03}, "mean_basin_volumes_Å3": {"Ca": 14.2, "Fe": 13.4, "Ge": 22.4}}, "ground_state": {"method": "r²SCAN", "program": "our DFT code", "energy_above_hull_meV_per_atom": 50, "magnetic_order": "ferromagnetic"}, "run_times": {"this_property": ["Our DFT code, r²SCAN single point with Bader charges (12 atoms, 576 k-points, spin-polarised): 38 s on 16 vCPUs (AMD EPYC)."]}}